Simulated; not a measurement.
{"formula": "ZrW2O8", "space_group": "P2_13", "property": "a calculation that gave no result", "of": "relaxed structure and ground state", "method": {"name": "AM05", "program": "VASP 6.6.1", "in_general": "The crystal is relaxed with density functional theory in VASP, a plane-wave PAW code, using AM05, a GGA functional, with spin. DFT starts from a learned potential's guess (PET-MAD or PET-OMat) where that lies near the starting structure, and from the starting structure too where the guess goes far. A few collinear magnetic orders are tried wherever a moment survives, and the relaxation keeps the starting symmetry unless such an order lowers it. All this is at 0 K, for perfectly ordered crystals, without zero-point energy, spin–orbit coupling, a Hubbard U or long-range dispersion forces. VASP gives the energies, forces and stresses, and our own optimiser moves the atoms and the cell, with the stress corrected for the finite cutoff."}, "notes": ["Its times may leave out other runs that it had begun."], "structure": {"relaxed_in": null, "starting_structure": "a measured one from the Crystallography Open Database", "before_relaxation": {"space_group": "P2_13", "cell": {"a": 9.155}, "sites": [["Zr", "4a", 0.2515, 0.2515, 0.2515], ["W", "4a", 0.5913, 0.5913, 0.5913], ["W", "4a", 0.8509, 0.8509, 0.8509], ["O", "4a", 0.4833, 0.4833, 0.4833], ["O", "4a", 0.7414, 0.7414, 0.7414], ["O", "12b", 0.0381, 0.8058, 0.82], ["O", "12b", 0.0427, 0.3026, 0.1883]]}}, "notes_on_the_results": {"notes": ["The electrons did not reach self-consistency."]}, "run_times": {"this_calculation": ["The learned potential PET-MAD, first guess at the structure, which DFT may not use (44 atoms): 13 s on 4 vCPUs (Intel Xeon).", "VASP, AM05 single point, with its SCF unconverged, 2 runs (44 atoms, 2×2×2 k-mesh, spin-polarised, light settings): 58 to 81 min each on 32 vCPUs (AMD EPYC).", "VASP, check of an input that wasn't run, unfinished: 2 s on 32 vCPUs (AMD EPYC).", "Together these used 74 vCPU-hours."]}}